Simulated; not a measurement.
{"formula": "Y3RhIr2", "space_group": "Cmmm", "property": "orbital make-up of the electronic states", "method": {"name": "r²SCAN, with Löwdin's projections of the states", "program": "our DFT code", "known_error": "In our tests on 61 crystals, our DFT code and VASP agreed within 0.05 eV on a centre and 1 point on a share nine times in ten, but another choice of orbitals often changes a share by 10 to 60% of itself, and typically moves a centre by 0.1 eV, or by 0.3 for an early metal's d and 0.7 for a metal's p."}, "notes": ["Our DFT code projects the states on free atoms' orbitals, made orthogonal by Löwdin's method, and our own script averages over energy, so counts and shares are approximate.", "A shell's centre is the mean energy of the middle 80% of its filled states, over all its element's atoms, and its marks are the means around their 10% and 90% points. Its count includes its share of the bonds, so a formally empty shell has one too.", "Energies are from the Fermi level, and states are counted down to −12 eV, or −17 for Y 4d. A shell may have gaps between its marks, so its centre is a mean and needn't be a level. Weight in a distant band can pull a mark far out, and the centre too.", "Densities of states are of both spins, and are converged to about 5%, except beside narrow peaks and in dips. Those at the Fermi level are averaged over about 0.1 eV, so beside a steep edge they take in its tail.", "The rest of the states lies in shells that aren't named, such as most elements' outer s, or in no orbital, as between the atoms. Most metals' empty p shells aren't projected on, so their neighbours' counts and shares take in part of that weight.", "The d shell of Y is wide enough to take in part of the neighbours' states, so its weight in the filled states and at the Fermi level can be too high.", "These states are calculated without spin–orbit coupling, which would split Ir 5d."], "caution": "The crystal's structure or ground state is in some doubt; see the notes after the results.", "structure": {"cell": {"a": 4.821, "b": 14.467, "c": 3.431}, "sites": [["Y", "2a", 0, 0, 0], ["Y", "4i", 0, 0.3327, 0], ["Rh", "2c", 0.5, 0, 0.5], ["Ir", "4j", 0, 0.1659, 0.5]], "relaxed_in": "r²SCAN", "starting_structure": "a calculated one from the Alexandria database"}, "values": {"filled_shells": {"Y 4d": {"electrons_per_atom": 2.1, "centre_eV": -2.77, "lower_mark_eV": -4.3, "upper_mark_eV": -0.9}, "Rh 4d": {"electrons_per_atom": 8.4, "centre_eV": -2.4, "lower_mark_eV": -3.5, "upper_mark_eV": -1.4}, "Ir 5d": {"electrons_per_atom": 8.1, "centre_eV": -2.59, "lower_mark_eV": -3.7, "upper_mark_eV": -1.5}}, "states_at_the_fermi_level_per_eV_per_atom": 0.34, "mean_states_per_eV_per_atom_in_ranges_from_the_fermi_level": {"−1.5 to 0 eV": 0.46, "−0.3 to 0 eV": 0.26, "0 to 0.3 eV": 0.45, "0 to 1.5 eV": 0.57}, "shares_at_the_fermi_level_percent": {"Ir 5d": 35, "Y 4d": 26, "Rh 4d": 21, "the rest": 19}, "states_at_the_fermi_level_per_eV_per_atom_of_its_element": {"Y 4d": 0.17, "Rh 4d": 0.43, "Ir 5d": 0.35}}, "ground_state": {"method": "r²SCAN", "program": "our DFT code", "energy_above_hull_meV_per_atom": 8, "magnetic_order": "antiferromagnetic", "kind_of_order_is_decided_in_this_method": false}, "notes_on_the_results": {"notes": ["Within 1.5 eV of the Fermi level the density of states, per eV and atom and averaged over about 0.1 eV, is highest (1.09) at the lower end of that range. Within 1.5 eV of the Fermi level it is lowest (0.25) at −0.10 eV.", "The remaining notes are on the crystal's structure and ground state.", "The magnetic order is undecided, since the lowest states are too close to rank with confidence. Only some starts reach its moments, and DFT often gives such a metal moments that the real one lacks, so this one's may not be real.", "In its magnetic order, a distortion strains the crystal by up to 0.3%, which is averaged out in the structure that is given."]}, "run_times": {"this_property": ["Our DFT code, r²SCAN single point with density of states, 2 runs (12 atoms, 1,197-point k-mesh for the density of states, spin-polarised): 85 s (200 k-points) and 2.5 min (768 k-points) on 16 vCPUs (AMD EPYC)."]}}